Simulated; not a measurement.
{"formula": "Sr2Mn12As7", "space_group": "P-6", "property": "relaxed structure and formation energy", "method": {"name": "r²SCAN", "program": "dft", "known_error": "On magnetic metals in our tests, it missed measured formation enthalpies by 0.08 eV per atom and volumes by 2% on average. Its competing phases and elements may have used any of our builds. Put on one zero, their energies agreed within 0.13 meV per atom in nine of ten, but about one magnetic run in fifty ended in another state."}, "notes": ["A learned potential took the relaxation's first steps, and DFT finished it. No distortion of lower symmetry was looked for, except any that an order of spins or orbitals brings, so the crystal may be unstable against one.", "The hull is built from a list of measured and predicted phases of these elements, in the same method. Most of those were relaxed by a learned potential and then loosely by DFT, which in a few left the potential's cell as it was.", "In our tests the cohesive energies of 22 transition metals missed by 0.4 eV per atom on average, and a compound carries its elements' errors in proportion.", "The states at the Fermi level are averaged over about 0.1 eV.", "A label such as Sr1 counts that element's sites, in the structure's order.", "Our list of phases has no other structure of this formula, so none was compared.", "A non-collinear magnetic order, of which none was calculated, may be lower.", "r²SCAN can give a metal moments that are too large, or that the real one lacks, and can choose the wrong order.", "r²SCAN's large moments on Mn made several metals' volumes over 5% too large in our tests."], "caution": "Some of these results are doubtful; see the notes after them.", "structure": {"cell": {"a": 10.269, "c": 4.018}, "sites": [["Sr", "1a", 0, 0, 0], ["Sr", "1d", "1/3", "2/3", 0.5], ["Mn", "3j", 0.0884, 0.3791, 0], ["Mn", "3j", 0.3884, 0.2163, 0], ["Mn", "3k", 0.0466, 0.7565, 0.5], ["Mn", "3k", 0.5431, 0.1209, 0.5], ["As", "1e", "2/3", "1/3", 0], ["As", "3j", 0.0826, 0.6269, 0], ["As", "3k", 0.2531, 0.0408, 0.5]], "relaxed_in": "r²SCAN", "before_relaxation": {"source": "a guess, made by putting other elements into a known structure and scaling its cell", "space_group": "P-6", "cell": {"a": 9.903, "c": 4.028}, "sites": [["Sr", "1a", 0, 0, 0], ["Sr", "1d", "1/3", "2/3", 0.5], ["Mn", "3j", 0.1034, 0.3884, 0], ["Mn", "3j", 0.3863, 0.2051, 0], ["Mn", "3k", 0.0423, 0.7571, 0.5], ["Mn", "3k", 0.5522, 0.1232, 0.5], ["As", "1e", "2/3", "1/3", 0], ["As", "3j", 0.0714, 0.6206, 0], ["As", "3k", 0.262, 0.0351, 0.5]]}}, "values": {"formation_energy_eV_per_atom": -0.503, "energy_above_hull_meV_per_atom": 96, "cohesive_energy_eV_per_atom": 3.48, "band_gap_eV": 0.0, "states_at_fermi_level_per_eV_per_atom": 0.49, "unenhanced_sommerfeld_coefficient_mJ_per_K2_per_mol_of_atoms": 1.16, "density_g_per_cm3": 6.15, "volume_Å3_per_atom": 17.47, "magnetic_order": "ferrimagnetic", "kind_of_order_is_decided_in_this_method": false, "net_moment_μB_per_formula_unit": 0.77, "dimensions_of_bonding": 3, "is_polar": false, "nearest_neighbours_Å": {"Mn–As": 2.48, "Sr–As": 3.13}, "neighbours": {"Sr1 and Sr2": "6 As at 3.13 to 3.14 Å [SrAs₆ trigonal prism]", "Mn1 and Mn3": "4 As at 2.54 to 2.62 Å and 5 Mn at 2.77 to 3.13 Å [MnAs₄ tetrahedron, angles 104 to 114°]", "Mn2": "4 As (1 at 2.48, 1 at 2.54 and 2 at 2.59 Å) and 7 Mn at 2.77 to 3.02 Å [MnAs₄ tetrahedron, angles 98 to 115°]", "Mn4": "5 As (1 at 2.66, 2 at 2.76 and 2 at 2.90 Å) and 9 Mn at 2.97 to 3.29 Å", "As1": "9 Mn (3 at 2.48 and 6 at 2.76 Å)", "As2": "7 Mn at 2.54 to 2.90 Å and 2 Sr at 3.13 Å", "As3": "7 Mn at 2.54 to 2.66 Å and 2 Sr at 3.14 Å"}, "shortest_distances_of_other_pairs_Å": {"Sr–Mn": 3.41}, "lowest_mixture_of_other_formulas": [{"formula": "SrMn2As2", "space_group": "P-3m1", "share_of_atoms": 0.476, "formation_energy_eV_per_atom": -0.929, "structure_is_from": "the Materials Project"}, {"formula": "Mn3As", "space_group": "Cmcm", "share_of_atoms": 0.381, "formation_energy_eV_per_atom": -0.275, "structure_is_from": "the Materials Project"}, {"formula": "Mn2As", "space_group": "P4/nmm", "share_of_atoms": 0.143, "formation_energy_eV_per_atom": -0.364, "structure_is_from": "the Materials Project"}], "energy_above_that_mixture_meV_per_atom": 96}, "notes_on_the_results": {"notes": ["Through its 6 As, each Sr shares faces with 2 Sr, edges with 12 Mn, and corners with 18 Mn. Through their 4 As, Mn1 and Mn3 each share edges with 3 Sr and 5 Mn, and corners with 2 Sr and 14 Mn (Mn–As–Mn 104 to 144°). Through its 4 As, Mn2 shares edges with 1 Sr and 7 Mn, and corners with 4 Sr and 12 Mn (Mn–As–Mn 102 to 144°). Through its 5 As, Mn4 shares edges with 1 Sr and 11 Mn, and corners with 4 Sr and 12 Mn (Mn–As–Mn 106 to 140°).", "The formation energy is relative to fcc Sr (ferromagnetic in r²SCAN, unlike the real metal; the moments lower that metal by about 8 meV per Sr atom), antiferromagnetic δ-Mn (lower in r²SCAN than its usual form) and black As (not its usual form).", "The magnetic order is undecided, since the lowest states are too close to rank with confidence.", "In its magnetic order, a distortion strains the crystal by up to 1.1% and shifts atoms by up to 0.08 Å, which is averaged out in the structure that is given."]}, "run_times": {"relaxation_and_ground_state": ["The learned potential PET-OMat, first guess at the structure, which DFT may not use (21 atoms): 15 s on 4 vCPUs (Intel Xeon).", "r²SCAN single point (21 atoms, 54 k-points, spin-polarised): 78 s on 4 vCPUs (Intel Xeon).", "r²SCAN single point, 91 runs (spin-polarised): from 11 s (21 atoms, 160 k-points, light settings) to 4.7 min (21 atoms, 468 k-points) on 16 vCPUs, summing to 2.0 h.", "r²SCAN relaxation, 7 runs (spin-polarised): from 52 s (21 atoms, 160 k-points, 2 steps) to 5.2 min (42 atoms, 48 k-points, 6 steps) on 16 vCPUs, summing to 20 min.", "r²SCAN single point with band energies (21 atoms, 468 k-points, bands at 194 k-points, spin-polarised): 5.0 min on 16 vCPUs (Intel Xeon).", "Together these used 39 vCPU-hours."]}}